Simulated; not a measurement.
{"material": "Ba(110) on TaC(110) (rock salt structure)", "family": "metal films on conducting carbides and nitrides", "design": {"metal": "Ba(110)", "substrate": "TaC(110)"}, "interface": "Ba(110) on TaC(110) (rock salt structure)", "metal_structure": "bcc", "model": "A clean film on a clean face, at 0 K. It is strained to a common cell with at least six of its atoms to a layer, and never to a smaller one or a multiple of that, even where the two lattices match, so it usually meets the face at many different sites. The work of adhesion is the work to part them, or twice the metal's surface energy if that is less. The contact angle follows from it by the Young–Dupré equation.", "method": "r²SCAN+rVV10 with PAW at 450 eV, in the DFT code. The learned potential PET-MAD searched for the face's reconstruction and the film's placing, and DFT relaxed the lowest that it found, with the ceramic's lower half held and the film's outer layers rigid. There is no dipole correction. Each material's crystal and surface energy, and an insulator's band edges, were calculated once beforehand, and aren't among this design's timed runs.", "check_against_measurements": {"summary": "The work of adhesion was compared with published wetting, mostly read at second hand (Samsonov 1980, Xiao 1996, Nicholas 1998, Frage 2002, and others). Nearly all is of liquid drops, whose works were divided by 0.78, the median ratio of the liquids' measured tensions to the calculated surface energies. Only six pairs on these crystals were scored, too few for a verdict. Changes between Ag, Cu, Co and Ni on TiN were 0.89 J/m² off, against 1.68 for predicting none. The one change of substrate was 2.7 J/m² off, against a single doubtful angle for Co on ZrN, so the least change is supported only for a change of metal. On TiN and TiC, Ag, Cu, Co and Sn came out 0.5 to 1.2 J/m² too high. Pairs that reacted in the laboratory or were disputed were left out, though some are allowed here, such as Co on TiC. The angle was not scored, and the height is unchecked. Those six are all on the rock salt structure. Two that were found later, Cu on Mo₂C and Ag on Ti₂SnC, were missed by 0.1 and 0.2 J/m². The second was calculated to wet fully, so its value is just twice silver's surface energy. The other structures are unchecked, as are films of Sb, Bi and compounds.", "properties": {"work of adhesion": {"bar": "missed, with an error in a change of 1.30 J/m² where at most 0.45 was allowed, on 4 independent changes where 8 were needed", "least_change_taken_as_resolved": "1.5 J/m²"}}}, "caution": "Some of these results are doubtful; see the notes after them.", "work_of_adhesion_J_per_m2": 0.8, "work_to_part_J_per_m2": 2.63, "work_to_part_before_sides_relax_J_per_m2": 3.03, "work_to_part_by_PET_MAD_J_per_m2": 2.33, "given_back_as_sides_relax_J_per_m2": {"film": 0.34, "ceramic": 0.06}, "contact_angle_degrees": 0, "metal_surface_energy_J_per_m2": 0.4, "ceramic_surface_energy_mean_of_both_faces_J_per_m2": 3.75, "first_layer_above_highest_ceramic_atom_angstrom": 2.26, "first_layer_to_nearest_ceramic_atom": {"Ba–C": {"least_angstrom": 2.6, "mean_angstrom": 2.67, "film_atoms": 7, "film_atoms_near_the_least": 7, "near_means_within_angstrom": 0.35}, "Ba–Ta": {"least_angstrom": 3.53, "mean_angstrom": 3.58, "film_atoms": 7, "film_atoms_near_the_least": 7, "near_means_within_angstrom": 0.35}}, "in_the_top_angstrom_of_a_cell_of_the_bare_face": "1 C and 1 Ta", "area_angstrom2": 126.3, "film_principal_strains": [0.0406, -0.0229], "angle_as_laid_between_film_shortest_in_plane_bond_and_face_shortest_repeat_degrees": 17.4, "k_mesh": [6, 1, 1], "structure_relaxed_by_PET_MAD": {"cell_angstrom": [[0.0, 4.454, 0.0], [-28.347, 0.0, 0.0], [0.0, 0.0, 32.34]], "elements": ["C", "C", "C", "C", "C", "C", "C", "C", "C", "Ta", "Ta", "Ta", "Ta", "Ta", "Ta", "Ta", "Ta", "Ta", "C", "C", "C", "C", "C", "C", "C", "C", "C", "Ta", "Ta", "Ta", "Ta", "Ta", "Ta", "Ta", "Ta", "Ta", "C", "C", "C", "C", "C", "C", "C", "C", "C", "Ta", "Ta", "Ta", "Ta", "Ta", "Ta", "Ta", "Ta", "Ta", "C", "C", "C", "C", "C", "C", "C", "C", "C", "Ta", "Ta", "Ta", "Ta", "Ta", "Ta", "Ta", "Ta", "Ta", "C", "C", "C", "C", "C", "C", "C", "C", "C", "Ta", "Ta", "Ta", "Ta", "Ta", "Ta", "Ta", "Ta", "Ta", "C", "C", "C", "C", "C", "C", "C", "C", "C", "Ta", "Ta", "Ta", "Ta", "Ta", "Ta", "Ta", "Ta", "Ta", "Ba", "Ba", "Ba", "Ba", "Ba", "Ba", "Ba", "Ba", "Ba", "Ba", "Ba", "Ba", "Ba", "Ba", "Ba", "Ba", "Ba", "Ba", "Ba", "Ba", "Ba", "Ba", "Ba", "Ba", "Ba", "Ba", "Ba", "Ba"], "positions_angstrom": [[-25.197, 2.229, 5.5], [-22.047, 2.229, 5.5], [-18.897, 2.229, 5.5], [-15.748, 2.229, 5.5], [-12.598, 2.229, 5.5], [-9.448, 2.229, 5.5], [-6.299, 2.229, 5.5], [-3.149, 2.229, 5.5], [-28.346, 2.229, 5.5], [-25.197, 0.002, 5.688], [-22.047, 0.002, 5.688], [-18.897, 0.002, 5.688], [-15.748, 0.002, 5.688], [-12.598, 0.002, 5.688], [-9.448, 0.002, 5.688], [-6.299, 0.002, 5.688], [-3.149, 0.002, 5.688], [-28.346, 0.002, 5.688], [-23.622, 0.002, 7.068], [-20.472, 0.002, 7.068], [-17.323, 0.002, 7.068], [-14.173, 0.002, 7.068], [-11.023, 0.002, 7.068], [-7.874, 0.002, 7.068], [-4.724, 0.002, 7.068], [-1.574, 0.002, 7.068], [-26.772, 0.002, 7.068], [-23.622, 2.229, 6.974], [-20.472, 2.229, 6.974], [-17.322, 2.229, 6.974], [-14.173, 2.229, 6.974], [-11.023, 2.229, 6.974], [-7.874, 2.229, 6.974], [-4.724, 2.229, 6.974], [-1.574, 2.229, 6.974], [-26.771, 2.229, 6.974], [-25.197, 2.227, 8.652], [-22.048, 2.227, 8.652], [-18.898, 2.227, 8.652], [-15.748, 2.227, 8.652], [-12.599, 2.227, 8.652], [-9.449, 2.227, 8.652], [-6.299, 2.227, 8.652], [-3.15, 2.227, 8.652], [0.0, 2.227, 8.652], [-25.197, 0.0, 8.652], [-22.048, 0.0, 8.652], [-18.898, 0.0, 8.652], [-15.748, 0.0, 8.652], [-12.599, 0.0, 8.652], [-9.449, 0.0, 8.652], [-6.299, 0.0, 8.652], [-3.15, 0.0, 8.652], [0.0, 0.0, 8.652], [-23.634, 0.004, 10.201], [-20.453, 0.001, 10.204], [-17.309, 0.0, 10.244], [-14.189, 0.0, 10.244], [-11.045, 0.001, 10.205], [-7.864, -0.002, 10.201], [-4.714, -0.003, 10.237], [-1.576, 0.0, 10.256], [-26.784, 0.003, 10.237], [-23.627, 2.23, 10.186], [-20.462, 2.227, 10.188], [-17.31, 2.227, 10.243], [-14.183, 2.227, 10.242], [-11.034, 2.227, 10.189], [-7.869, 2.224, 10.186], [-4.714, 2.224, 10.235], [-1.573, 2.227, 10.245], [-26.779, 2.23, 10.235], [-25.19, 2.235, 11.827], [-22.042, 2.231, 11.777], [-18.894, 2.226, 11.836], [-15.748, 2.227, 11.872], [-12.603, 2.228, 11.837], [-9.456, 2.225, 11.777], [-6.307, 2.219, 11.826], [-3.153, 2.222, 11.867], [-28.344, 2.232, 11.867], [-25.216, 0.009, 11.856], [-22.042, 0.004, 11.826], [-18.867, -0.0, 11.87], [-15.75, 0.0, 11.931], [-12.633, 0.002, 11.87], [-9.463, -0.003, 11.826], [-6.284, -0.008, 11.855], [-3.151, -0.005, 11.92], [-28.35, 0.005, 11.921], [-23.58, 0.002, 13.319], [-20.508, -0.001, 13.327], [-17.366, -0.005, 13.491], [-14.137, -0.002, 13.492], [-10.991, -0.004, 13.332], [-7.919, -0.007, 13.315], [-4.789, -0.013, 13.467], [-1.578, -0.003, 13.49], [-26.714, 0.006, 13.468], [-23.608, 2.243, 13.168], [-20.479, 2.229, 13.174], [-17.337, 2.228, 13.276], [-14.164, 2.232, 13.276], [-11.021, 2.233, 13.176], [-7.892, 2.219, 13.167], [-4.754, 2.218, 13.259], [-1.577, 2.23, 13.277], [-26.746, 2.242, 13.259], [-47.73, 8.885, 15.694], [-44.097, 4.471, 15.745], [-40.47, 4.506, 15.698], [-35.204, 8.841, 15.695], [-31.63, 4.415, 15.723], [-28.217, 4.527, 15.723], [-52.987, 4.548, 15.697], [-50.219, 4.735, 19.831], [-46.19, 6.452, 19.728], [-42.005, 6.971, 19.726], [-37.979, 4.216, 19.83], [-33.99, 5.994, 19.747], [-29.928, 6.7, 19.766], [-25.861, 2.952, 19.731], [-48.124, 7.693, 23.298], [-44.074, 4.511, 23.298], [-40.025, 5.784, 23.298], [-35.975, 7.056, 23.298], [-31.926, 3.875, 23.298], [-27.876, 5.148, 23.298], [-52.173, 6.42, 23.298], [-50.148, 4.829, 26.84], [-46.099, 6.102, 26.84], [-42.049, 7.375, 26.84], [-38.0, 4.193, 26.84], [-33.95, 5.466, 26.84], [-29.901, 6.738, 26.84], [-25.851, 3.557, 26.84]]}, "structure_relaxed_by_DFT": {"cell_angstrom": [[0.0, 4.454, 0.0], [-28.347, 0.0, 0.0], [0.0, 0.0, 32.34]], "elements": ["C", "C", "C", "C", "C", "C", "C", "C", "C", "Ta", "Ta", "Ta", "Ta", "Ta", "Ta", "Ta", "Ta", "Ta", "C", "C", "C", "C", "C", "C", "C", "C", "C", "Ta", "Ta", "Ta", "Ta", "Ta", "Ta", "Ta", "Ta", "Ta", "C", "C", "C", "C", "C", "C", "C", "C", "C", "Ta", "Ta", "Ta", "Ta", "Ta", "Ta", "Ta", "Ta", "Ta", "C", "C", "C", "C", "C", "C", "C", "C", "C", "Ta", "Ta", "Ta", "Ta", "Ta", "Ta", "Ta", "Ta", "Ta", "C", "C", "C", "C", "C", "C", "C", "C", "C", "Ta", "Ta", "Ta", "Ta", "Ta", "Ta", "Ta", "Ta", "Ta", "C", "C", "C", "C", "C", "C", "C", "C", "C", "Ta", "Ta", "Ta", "Ta", "Ta", "Ta", "Ta", "Ta", "Ta", "Ba", "Ba", "Ba", "Ba", "Ba", "Ba", "Ba", "Ba", "Ba", "Ba", "Ba", "Ba", "Ba", "Ba", "Ba", "Ba", "Ba", "Ba", "Ba", "Ba", "Ba", "Ba", "Ba", "Ba", "Ba", "Ba", "Ba", "Ba"], "positions_angstrom": [[-25.197, 2.229, 5.5], [-22.047, 2.229, 5.5], [-18.897, 2.229, 5.5], [-15.748, 2.229, 5.5], [-12.598, 2.229, 5.5], [-9.448, 2.229, 5.5], [-6.299, 2.229, 5.5], [-3.149, 2.229, 5.5], [-28.346, 2.229, 5.5], [-25.197, 0.002, 5.688], [-22.047, 0.002, 5.688], [-18.897, 0.002, 5.688], [-15.748, 0.002, 5.688], [-12.598, 0.002, 5.688], [-9.448, 0.002, 5.688], [-6.299, 0.002, 5.688], [-3.149, 0.002, 5.688], [-28.346, 0.002, 5.688], [-23.622, 0.002, 7.068], [-20.472, 0.002, 7.068], [-17.323, 0.002, 7.068], [-14.173, 0.002, 7.068], [-11.023, 0.002, 7.068], [-7.874, 0.002, 7.068], [-4.724, 0.002, 7.068], [-1.574, 0.002, 7.068], [-26.772, 0.002, 7.068], [-23.622, 2.229, 6.974], [-20.472, 2.229, 6.974], [-17.322, 2.229, 6.974], [-14.173, 2.229, 6.974], [-11.023, 2.229, 6.974], [-7.874, 2.229, 6.974], [-4.724, 2.229, 6.974], [-1.574, 2.229, 6.974], [-26.771, 2.229, 6.974], [-25.197, 2.227, 8.652], [-22.048, 2.227, 8.652], [-18.898, 2.227, 8.652], [-15.748, 2.227, 8.652], [-12.599, 2.227, 8.652], [-9.449, 2.227, 8.652], [-6.299, 2.227, 8.652], [-3.15, 2.227, 8.652], [0.0, 2.227, 8.652], [-25.197, 0.0, 8.652], [-22.048, 0.0, 8.652], [-18.898, 0.0, 8.652], [-15.748, 0.0, 8.652], [-12.599, 0.0, 8.652], [-9.449, 0.0, 8.652], [-6.299, 0.0, 8.652], [-3.15, 0.0, 8.652], [0.0, 0.0, 8.652], [-23.624, 0.001, 10.21], [-20.462, -0.002, 10.213], [-17.314, -0.003, 10.246], [-14.184, -0.002, 10.246], [-11.034, 0.0, 10.213], [-7.872, -0.003, 10.21], [-4.719, -0.004, 10.24], [-1.575, -0.002, 10.258], [-26.778, -0.001, 10.24], [-23.627, 2.228, 10.245], [-20.461, 2.224, 10.248], [-17.31, 2.224, 10.291], [-14.184, 2.224, 10.291], [-11.035, 2.227, 10.249], [-7.869, 2.224, 10.244], [-4.716, 2.223, 10.283], [-1.574, 2.225, 10.295], [-26.778, 2.226, 10.283], [-25.195, 2.229, 11.808], [-22.042, 2.226, 11.765], [-18.89, 2.224, 11.822], [-15.748, 2.226, 11.865], [-12.607, 2.228, 11.821], [-9.455, 2.226, 11.766], [-6.302, 2.222, 11.808], [-3.157, 2.223, 11.856], [-28.34, 2.228, 11.856], [-25.198, 0.003, 11.862], [-22.04, -0.001, 11.831], [-18.884, -0.004, 11.878], [-15.749, -0.001, 11.928], [-12.615, 0.001, 11.877], [-9.458, -0.001, 11.832], [-6.3, -0.006, 11.863], [-3.155, -0.004, 11.92], [-28.342, 0.002, 11.919], [-23.592, 0.001, 13.347], [-20.497, -0.002, 13.362], [-17.356, -0.003, 13.492], [-14.141, 0.0, 13.491], [-11.001, -0.0, 13.361], [-7.906, -0.004, 13.349], [-4.777, -0.005, 13.473], [-1.575, -0.001, 13.488], [-26.72, 0.003, 13.472], [-23.595, 2.23, 13.181], [-20.493, 2.22, 13.19], [-17.344, 2.222, 13.287], [-14.153, 2.229, 13.287], [-11.005, 2.231, 13.19], [-7.903, 2.222, 13.18], [-4.767, 2.217, 13.271], [-1.575, 2.226, 13.28], [-26.73, 2.235, 13.271], [-47.742, 8.862, 15.746], [-44.094, 4.454, 15.762], [-40.447, 4.498, 15.745], [-35.245, 8.877, 15.75], [-31.634, 4.396, 15.753], [-28.206, 4.514, 15.753], [-52.941, 4.483, 15.75], [-50.194, 4.898, 19.687], [-46.135, 6.34, 19.698], [-42.034, 7.087, 19.697], [-37.979, 4.105, 19.689], [-33.947, 5.746, 19.763], [-29.913, 6.705, 19.694], [-25.883, 3.232, 19.765], [-48.13, 7.679, 23.239], [-44.081, 4.497, 23.239], [-40.031, 5.77, 23.239], [-35.982, 7.043, 23.239], [-31.932, 3.861, 23.239], [-27.882, 5.134, 23.239], [-52.18, 6.406, 23.239], [-50.155, 4.816, 26.781], [-46.105, 6.088, 26.781], [-42.056, 7.361, 26.781], [-38.006, 4.179, 26.781], [-33.957, 5.452, 26.781], [-29.907, 6.724, 26.781], [-25.858, 3.543, 26.781]]}, "work_of_adhesion_is_capped": "The calculated work to part is larger than the metal's own work of cohesion, so the work of adhesion is the latter. The work to part is the interface's, and a margin of under about 0.1 J/m² doesn't settle which would break first.", "notes_on_the_results": {"warnings": ["The first layer's atoms have moved sideways against one another by 1.3 Å in rms, so that layer has turned or rearranged under the rest of the film, and the results are for that structure. In PET-MAD this placing takes 2.33 J/m² to part, against a median of 2.32 for all 16."]}, "run_times": ["search of a film's placings with PET-MAD (136 atoms): 119 s on 16 vCPUs (AMD EPYC).", "r²SCAN+rVV10 relaxation of a slab, 5 runs (28 to 136 atoms): 56 to 427 s each on 16 vCPUs (AMD EPYC, Intel Xeon)."]}